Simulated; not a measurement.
{"formula": "Sr2EuAmO6", "space_group": "P2_1/c", "property": "magnetic ground state among collinear orders", "method": {"name": "r²SCAN", "program": "dft", "known_error": "On compounds of Ce, Yb and the actinides in our tests, it told rightly whether a magnet has a net moment or is an antiferromagnet in 29 of 41, and gave moments to 30 of 43 that have no magnetic order."}, "notes": ["The moments are spins alone, and a site's is that within a sphere whose radius is about 0.4 of its atom's shortest bond.", "A label such as O1 counts that element's sites, in the structure's order.", "The values with spin–orbit coupling rest on a further run, with no atom moved and the spins started along c. All the others leave it out.", "Nearly all the compounds of Am from which the hull is built are copies of like elements' compounds, so a missing competing phase is likelier than usual.", "r²SCAN puts Eu's filled 4f levels too high, which narrows the gap of a compound of divalent Eu or closes it, and its volume can be 5% too small. It also binds trivalent Eu too weakly, by about 0.6 eV for each Eu atom beyond its usual error, in our test against measurement.", "A partly filled 5f shell has several states in r²SCAN, and a calculation can end in one that is up to 0.1 eV per atom above the lowest, with another gap and another ranking of the magnetic orders. In our tests against measurement, r²SCAN bound trivalent americium too weakly, by about 0.8 eV for each Am atom, and tetravalent by 0.4. So it can make americium divalent where it really isn't.", "The moments on americium are the spins alone, without the orbital moment. In trivalent americium, the usual kind, the orbital moment cancels the spin, so americium may really have no moment.", "r²SCAN puts the filled 5f levels of americium too high and the empty ones too low, so the real gap may be much wider than r²SCAN's, as it was by 1.5 to 2 eV in our tests of three dioxides.", "The ground state's two gaps alone don't show whether spin–orbit coupling has inverted the bands.", "With spin–orbit coupling a gap in r²SCAN is usually too narrow, unless the bands are inverted, so it needn't be nearer the real one than the gap without."], "caution": "Some of these results are doubtful; see the notes after them.", "values": {"magnetic_order": "ferromagnetic", "kind_of_order_is_decided_in_this_method": true, "net_moment_μB_per_formula_unit": 10.0, "magnetisation_T": 0.76, "site_moments_μB": {"Eu": 5.93, "Am": 3.98, "O1": -0.12, "O2": -0.11, "O3": -0.12}, "with_spin_orbit": {"sizes_of_spin_moments_μB": {"Eu": 5.91, "Am": 3.76}, "net_spin_moment_μB_per_formula_unit": 9.84}, "without_it_on_the_same_k_points": {"sizes_of_spin_moments_μB": {"Eu": 5.93, "Am": 3.98}, "net_spin_moment_μB_per_formula_unit": 10.0}, "list_of_orders": [{"order": "spins opposed in none of the Am–Am pairs at 5.96 Å, none at 6.02 Å, all of the Eu–Eu pairs at 6.02 Å and half of the Am–Eu pairs at 4.24 Å", "energy_meV_per_magnetic_atom": -3.8}, {"order": "spins opposed in none of the Am–Am pairs at 5.96 Å, all at 6.02 Å, all of the Eu–Eu pairs at 6.02 Å and all of the Am–Eu pairs at 4.24 Å", "energy_meV_per_magnetic_atom": -3.1}, {"order": "spins opposed in none of the Am–Am pairs at 5.96 Å, half at 6.02 Å, half of the Eu–Eu pairs at 6.02 Å and half of the Am–Eu pairs at 4.24 Å", "energy_meV_per_magnetic_atom": -1.5}, {"order": "spins opposed in all of the Am–Am pairs at 5.96 Å, half at 6.02 Å, half of the Eu–Eu pairs at 6.02 Å and half of the Am–Eu pairs at 4.24 Å", "energy_meV_per_magnetic_atom": -0.9}, {"order": "parallel spins", "energy_meV_per_magnetic_atom": 0}, {"order": "Am opposed to Eu (spins opposed in none of the Am–Am pairs at 5.96 Å, none at 6.02 Å, none of the Eu–Eu pairs at 6.02 Å and all of the Am–Eu pairs at 4.24 Å)", "energy_meV_per_magnetic_atom": 4.0}]}, "structure": {"cell": {"a": 5.962, "b": 6.094, "c": 10.385, "beta": 125.17}, "sites": [["Sr", "4e", 0.2357, 0.0461, 0.7487], ["Eu", "2a", 0, 0, 0], ["Am", "2d", 0.5, 0, 0.5], ["O", "4e", 0.1639, 0.1958, 0.4488], ["O", "4e", 0.2451, 0.7145, 0.4395], ["O", "4e", 0.3646, 0.0429, 0.2611]], "relaxed_in": "r²SCAN", "starting_structure": "a guess, made by putting other elements into another crystal's structure, with its cell estimated from like compounds, by learned potentials and a fit to DFT's volumes"}, "ground_state": {"method": "r²SCAN", "program": "dft", "energy_above_hull_meV_per_atom": 0}, "notes_on_the_results": {"notes": ["By their coarse meshes of k-points, the list's energies can be several meV off.", "Its Eu has a moment of about 6 μB, which marks it as trivalent, or nearly so. The real trivalent ion has no moment in its ground state, since its orbital moment, which is left out here, cancels its spin. r²SCAN also puts its one empty majority-spin 4f level at or just above the Fermi level, which closes any real gap or makes it far too narrow.", "This is the lowest state found from 19 collinear starts. The list's distances and energies, per Eu or Am atom, are from rougher runs with fewer k-points, on the structure relaxed from parallel spins. With the two compared states relaxed and with the full k-points, the best other state (spins opposed in none of the Am–Am pairs at 5.96 Å, all at 6.02 Å, all of Eu–Eu at 6.02 Å and all of Am–Eu at 4.24 Å) lies 6.5 meV per Eu or Am atom higher. The list leaves out further states, from −1.2 up."]}}